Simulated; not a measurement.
{"formula": "Ca4Nb2O9", "space_group": "P2_1/c", "property": "Seebeck coefficient against doping and temperature", "of": {"carriers": "holes"}, "method": {"name": "Boltzmann equation at a constant relaxation time, on r²SCAN's bands with spin–orbit coupling", "program": "The DFT code and BoltzTraP2 26.3.1", "known_error": "In our only tests with gaps over 1 eV in r²SCAN, on three oxides and TiCoSb, whose gaps reach 2.2 eV, it fell short of all 14 measured coefficients, typically by a third. Our checks add no k-points between the lines that a note describes, so a value can occasionally be off by several times what they show, above all where many bands cross near an edge, as in a supercell."}, "notes": ["Each mass is that of one parabolic band with as many holes and the same conductivity or Seebeck coefficient.", "The values without an axis are for grains of all orientations side by side. In so low a symmetry the axes are the conductivity's principal ones, which are found anew at each doping and temperature.", "While one sign of carrier conducts, the coefficient depends on how the relaxation time changes with energy, and not on its length. The second set of values has scattering in proportion to the density of states, which in doped crystals missed measurements by more, nearly always falling short, and sometimes had the wrong sign.", "Doping only moves the Fermi level in the static crystal's bands, which is crude at 10²¹ per cm³. Phonon drag and polarons are left out, and whether the crystal can be so doped or so heated isn't calculated.", "The remaining notes are on the crystal's structure and ground state.", "In a wide-gap oxide of Ti, V, Nb, Ta, Mo or W, the gap in r²SCAN is typically 0 to 15% below the measured edge of absorption, by our tests."], "caution": "Some of these results are doubtful; see the notes after them.", "structure": {"cell": {"a": 9.82, "b": 5.522, "c": 17.049, "beta": 123.98}, "sites": [["Ca", "2a", 0, 0, 0], ["Ca", "2d", 0.5, 0, 0.5], ["Ca", "4e", 0.0449, 0.0204, 0.3917], ["Ca", "4e", 0.2865, 0.5022, 0.7705], ["Ca", "4e", 0.3776, 0.0165, 0.0738], ["Nb", "4e", 0.1768, 0.5103, 0.3371], ["Nb", "4e", 0.3301, 0.5082, 0.1621], ["O", "4e", 0.0474, 0.7005, 0.7502], ["O", "4e", 0.1244, 0.616, 0.4246], ["O", "4e", 0.1714, 0.1699, 0.5515], ["O", "4e", 0.1995, 0.7019, 0.6291], ["O", "4e", 0.2232, 0.0926, 0.7342], ["O", "4e", 0.2636, 0.2096, 0.4026], ["O", "4e", 0.3798, 0.6778, 0.3989], ["O", "4e", 0.4435, 0.6183, 0.1066], ["O", "4e", 0.479, 0.2133, 0.2175]], "relaxed_in": "r²SCAN", "starting_structure": "a calculated one from the Materials Project"}, "values": {"net_doping_per_cm3": [1e+18, 1e+19, 1e+20, 1e+21], "seebeck_coefficient_microvolt_per_K": {"300 K": [750, 552, 354, 159], "600 K": [817, 619, 420, 223], "900 K": [861, 663, 465, 268]}, "seebeck_coefficient_with_scattering_by_density_of_states_microvolt_per_K": {"300 K": [709, 511, 313, 120], "600 K": [786, 588, 389, 192], "900 K": [834, 636, 437, 240]}, "seebeck_coefficient_by_axis_microvolt_per_K": {"best conducting": {"300 K": [741, 543, 344, 146], "600 K": [800, 602, 403, 205], "900 K": [843, 645, 446, 248]}, "second": {"300 K": [764, 565, 367, 174], "600 K": [833, 635, 437, 240], "900 K": [874, 676, 477, 280]}, "third": {"300 K": [756, 558, 361, 174], "600 K": [null, null, null, null], "900 K": [null, null, null, null]}}, "conductivity_over_relaxation_time_1e18_per_ohm_m_s": {"300 K": [0.003, 0.03, 0.3, 2.5], "600 K": [0.0015, 0.015, 0.15, 1.4], "900 K": [0.00099, 0.0099, 0.099, 0.93]}, "conductivity_over_relaxation_time_by_axis_1e18_per_ohm_m_s": {"best conducting": {"300 K": [0.005, 0.05, 0.49, 4.0], "600 K": [0.0023, 0.023, 0.22, 2.0], "900 K": [0.0014, 0.014, 0.13, 1.2]}, "second": {"300 K": [0.0025, 0.025, 0.25, 2.2], "600 K": [0.0014, 0.014, 0.14, 1.3], "900 K": [0.001, 0.01, 0.1, 0.96]}, "third": {"300 K": [0.0015, 0.015, 0.15, 1.3], "600 K": [null, null, null, null], "900 K": [null, null, null, null]}}, "fermi_level_below_the_valence_band_top_eV": {"300 K": [-0.18, -0.12, -0.06, 0.01], "600 K": [-0.42, -0.3, -0.18, -0.05], "900 K": [-0.67, -0.49, -0.31, -0.13]}, "conductivity_mass_in_electron_masses": {"300 K": [9.3, 9.4, 9.5, 11], "600 K": [19, 19, 19, 21], "900 K": [28, 28, 29, 30]}, "seebeck_mass_in_electron_masses": {"300 K": [7.3, 7.3, 7.2, 6.6], "600 K": [6.1, 6.1, 6.1, 5.8], "900 K": [5.8, 5.8, 5.7, 5.6]}, "highest_power_factor_over_relaxation_time_1e10_W_per_m_K2_s": {"300 K": 6.5, "600 K": 6.8, "900 K": 6.6}, "doping_at_that_power_factor_per_cm3": {"300 K": 7e+20, "600 K": 1e+21, "900 K": 1e+21}, "seebeck_coefficient_at_that_power_factor_microvolt_per_K": {"300 K": 191, "600 K": 223, "900 K": 268}, "gap_of_these_bands_eV": 3.89}, "ground_state": {"method": "r²SCAN", "program": "dft", "energy_above_hull_meV_per_atom": 0, "magnetic_order": "none"}, "notes_on_the_results": {"notes": ["The holes are so heavy that they may hop rather than move in bands, which the calculation assumes.", "The bands have a gap of 3.89 eV, against a gap of 3.90 eV without spin–orbit coupling.", "The sums count the calculated bands' states within 1.2 eV of the band edges, with BoltzTraP2's limit on the Fermi function's argument (fd._FD_XMAX) set to 60. For the second set, our script finds the mean squared velocity at each energy in bins of 0.005 meV, on up to eight randomly shifted k-meshes.", "BoltzTraP2 interpolated the bands from 490 k-points that symmetry leaves distinct, and misses further points near the edges by about 2 meV. The crystal's lattice planes lie up to 14.1 Å apart, so each k-point near a band edge was put on a line of 16 across the zone, at right angles to those planes. As a check, the sums were repeated with lines of half as many, and with a Fourier series that is smoother from one line to the next, each time with other random shifts. That changes the given tables of Seebeck coefficients and conductivities by 4% or less, with a coefficient's size taken as at least 86 μV/K and at most 500. Any that it changes by over 5%, or doesn't give, is null, as is an axis's coefficient wherever its conductivity is. So is any mass or power factor that rests on one, or itself changes by over 10%, or whose best doping isn't settled.", "The highest power factor is sought among the dopings of 10¹⁷ to 10²¹ per cm³ that give the coefficient the carriers' own sign, and leave the Fermi level within 0.5 eV of the gap. At 600 and 900 K it is still rising at one of those limits."]}, "run_times": {"this_property": ["r²SCAN+SOC single point with band energies, 3 runs (60 atoms, 16 k-points): from 2.0 min (bands at 21 k-points) to 4.0 min (bands at 54 k-points) on 16 vCPUs (AMD EPYC), summing to 9.4 min.", "r²SCAN+SOC single point with band energies, 5 runs (60 atoms, 16 k-points): from 7.4 min (bands at 81 k-points) to 22 min (bands at 80 k-points) on 16 vCPUs (Intel Xeon), summing to 65 min.", "BoltzTraP2, band interpolation and Boltzmann transport, 3 runs (60 atoms, 64 bands): from 36 s (250 irreducible k-points) to 52 s (490 irreducible k-points) on 4 vCPUs (AMD EPYC), summing to 2.3 min.", "Together these used 20 vCPU-hours."]}}